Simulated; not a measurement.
{"formula": "Ni3Al", "space_group": "Pm-3m", "property": "relaxed structure and ground state", "method": {"name": "RPBE", "program": "dft", "in_general": "The crystal is relaxed with density functional theory in a plane-wave PAW code, using RPBE, a GGA functional, with spin. DFT starts from a learned potential's guess (PET-MAD or PET-OMat) where that lies near the starting structure, and from the starting structure too where the guess goes far. A few collinear magnetic orders are tried wherever a moment survives, and the relaxation keeps the starting symmetry unless such an order lowers it. All this is at 0 K, for perfectly ordered crystals, without zero-point energy, spin–orbit coupling, a Hubbard U or long-range dispersion forces."}, "caution": "Some of these results are doubtful; see the notes after them.", "structure": {"cell": {"a": 3.598}, "sites": [["Ni", "3c", 0, 0.5, 0.5], ["Al", "1a", 0, 0, 0]], "relaxed_in": "RPBE", "starting_structure": "a calculated one from the Materials Project", "before_relaxation": {"space_group": "Pm-3m", "cell": {"a": 3.523}, "sites": [["Ni", "3c", 0, 0.5, 0.5], ["Al", "1a", 0, 0, 0]]}}, "values": {"volume_Å3_per_atom": 11.65, "density_g_per_cm3": 7.24, "formation_energy_eV_per_atom": -0.417, "band_gap_eV": 0.0, "magnetic_order": "ferromagnetic", "net_spin_moment_μB_per_formula_unit": 0.76, "largest_atomic_spin_moment_μB": 0.29}, "notes_on_the_results": {"notes": ["Relaxed Ni₃Al: space group Pm-3m, 4 atoms in the primitive cell, 11.65 Å³ per atom, 7.24 g/cm³", "Neighbours: Ni has 8 Ni at 2.54 Å and 4 Al at 2.54 Å [cuboctahedron]. Al has 12 Ni at 2.54 Å [cuboctahedron]. The shortest Al–Al distance is 3.60 Å.", "Formation energy: −0.417 eV per atom, from ferromagnetic fcc Ni (space group Fm-3m) and fcc Al (space group Fm-3m).", "Magnetism: ferromagnetic, with a net moment of 0.76 μB per formula unit (μ₀M = 0.191 T). The moments within atomic spheres, whose radii are about 0.4 of each atom's shortest bond and so grow with it, are Ni 0.29 μB. DFT often gives a metal weak moments that the real one lacks, so these may not be real.", "This is the lowest state found from seven collinear starts. On the structure relaxed from parallel spins, rougher runs with fewer k-points give the states these energies in meV per Ni: parallel, 0; no moments, +9.8. With each relaxed and with the full k-points, the best other state lies 9.0 meV per Ni higher.", "Band gap (RPBE): none, so it is a metal. The density of states at the Fermi level, averaged over about 0.1 eV, is 0.81 per eV per atom. Its spin polarisation is 66%, in favour of the minority spin."]}, "run_times": {"this_calculation": ["RPBE single point, 9 runs: from 1 s (4 atoms, 256 k-points, spin-polarised) to 35 s (8 atoms, 432 k-points, spin-polarised, light settings) on 4 vCPUs, summing to 1.7 min.", "RPBE relaxation, 3 runs (4 atoms): from 7 s (864 k-points, spin-polarised, 5 steps) to 40 s (4,394 k-points, spin-polarised, 4 steps) on 4 vCPUs, summing to 71 s.", "RPBE single point with band energies (4 atoms, 4,394 k-points, bands at 176 k-points, spin-polarised): 9 s on 4 vCPUs (AMD EPYC).", "Together these used 12 vCPU-minutes."]}}